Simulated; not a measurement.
{"series": "Ta adatoms on metals' bcc (100) faces", "what_changes": "the substrate's metal", "about": "These values are gathered from the members' own records, and the series may have further members that aren't given here. A pair of members is compared in the methods that have both. The methods disagree on it if two put it in opposite orders, each by more than any stated margin, and it's otherwise too close to tell if one is within that margin. Signs are counted likewise. A percentage is null where the mean size is within the margin. Agreement between methods doesn't show that they're right.", "quantities": [{"quantity": "barrier for hopping, in the easiest direction, in eV", "methods_and_checks": ["Plane-wave PAW in the DFT code. Sites and paths were searched on a learned potential that was corrected to each member's first method, and were converged in every semilocal one, while any hybrid's values are single points. A barrier for hopping is the highest saddle on the lowest route that was found from the adatom's lowest site to a copy of it, less that site's energy. On flat faces, mostly of metals, r²SCAN+rVV10's barriers have a median error of 26% against 87 measurements, which misses our mark of 20%."], "members": [{"member": "Fe(100)", "RPBE": 0.5, "r²SCAN+rVV10": 0.616}, {"member": "Nb(100)", "r²SCAN+rVV10": 0.803, "PBEsol": 0.957, "RPBE": 0.925}, {"member": "Mo(100)", "note": "Its own record lists a doubt.", "PBEsol": 1.308, "r²SCAN+rVV10": 1.202, "RPBE": 1.303}, {"member": "W(100)", "note": "Its own record lists a doubt.", "r²SCAN+rVV10": 1.691, "PBEsol": 1.782, "RPBE": 1.761}], "agreement": {"margin": 0.02, "r²SCAN+rVV10 against RPBE": {"on_each_member's_sign": {"agree": 4, "disagree": 0}, "on_each_pair's_order": {"agree": 6, "disagree": 0}, "mean_difference": -0.0442, "mean_absolute_difference_as_percent_of_the_mean_size": 9.1, "mean_absolute_difference_in_changes_between_members_as_percent_of_their_mean_size": 17.9}, "PBEsol against RPBE": {"on_each_member's_sign": {"agree": 3, "disagree": 0}, "on_each_pair's_order": {"agree": 3, "disagree": 0}, "mean_difference": 0.0193, "mean_absolute_difference_as_percent_of_the_mean_size": 1.5, "mean_absolute_difference_in_changes_between_members_as_percent_of_their_mean_size": 3.2}}}, {"quantity": "barrier for exchange with a surface atom, in eV", "methods_and_checks": ["Plane-wave PAW in the DFT code. Sites and paths were searched on a learned potential that was corrected to each member's first method, and were converged in every semilocal one, while any hybrid's values are single points. In an exchange the adatom takes a surface atom's place, and that atom becomes the adatom. On flat faces, mostly of metals, r²SCAN+rVV10's barriers have a median error of 26% against 87 measurements, which misses our mark of 20%."], "members": [{"member": "Fe(100)", "RPBE": 0.644, "r²SCAN+rVV10": 0.782}, {"member": "Mo(100)", "note": "Its own record lists a doubt.", "PBEsol": 1.534, "r²SCAN+rVV10": 1.52, "RPBE": 1.537}, {"member": "W(100)", "note": "Its own record lists a doubt.", "r²SCAN+rVV10": 2.21, "PBEsol": 1.974, "RPBE": 2.095}], "agreement": {"margin": 0.02, "r²SCAN+rVV10 against RPBE": {"on_each_member's_sign": {"agree": 3, "disagree": 0}, "on_each_pair's_order": {"agree": 3, "disagree": 0}, "mean_difference": 0.0787, "mean_absolute_difference_as_percent_of_the_mean_size": 6.3, "mean_absolute_difference_in_changes_between_members_as_percent_of_their_mean_size": 10.7}, "PBEsol against RPBE": {"on_each_member's_sign": {"agree": 2, "disagree": 0}, "on_each_pair's_order": {"agree": 1, "disagree": 0}, "mean_difference": -0.062, "mean_absolute_difference_as_percent_of_the_mean_size": 3.4, "mean_absolute_difference_in_changes_between_members_as_percent_of_their_mean_size": 21.1}}}, {"quantity": "adsorption energy, in eV", "methods_and_checks": ["Plane-wave PAW in the DFT code. Sites and paths were searched on a learned potential that was corrected to each member's first method, and were converged in every semilocal one, while any hybrid's values are single points. An adsorption energy is from the clean slab and the free atom, and is negative where the atom binds. Against 26 measured adsorption energies of metal atoms, nearly all on metals, r²SCAN+rVV10's median error is 26% (0.53 eV; always guessing the measured median gives 15%), and it binds too strongly in 21. That misses our mark of 10%."], "members": [{"member": "Fe(100)", "RPBE": -6.318, "r²SCAN+rVV10": -6.424}, {"member": "Nb(100)", "r²SCAN+rVV10": -7.404, "PBEsol": -8.264, "RPBE": -6.794}, {"member": "Mo(100)", "note": "Its own record lists a doubt.", "PBEsol": -8.918, "r²SCAN+rVV10": -7.972, "RPBE": -7.374}, {"member": "W(100)", "note": "Its own record lists a doubt.", "r²SCAN+rVV10": -8.282, "PBEsol": -9.047, "RPBE": -7.546}], "agreement": {"margin": 0.02, "all methods": {"on_each_member's_sign": {"agree": 4, "disagree": 0}, "on_each_pair's_order": {"agree": 6, "disagree": 0}}, "r²SCAN+rVV10 against RPBE": {"on_each_member's_sign": {"agree": 4, "disagree": 0}, "on_each_pair's_order": {"agree": 6, "disagree": 0}, "mean_difference": -0.513, "mean_absolute_difference_as_percent_of_the_mean_size": 7.3, "mean_absolute_difference_in_changes_between_members_as_percent_of_their_mean_size": 44.6}, "PBEsol against RPBE": {"on_each_member's_sign": {"agree": 3, "disagree": 0}, "on_each_pair's_order": {"agree": 3, "disagree": 0}, "mean_difference": -1.5, "mean_absolute_difference_as_percent_of_the_mean_size": 20.8, "mean_absolute_difference_in_changes_between_members_as_percent_of_their_mean_size": 9.8}}}]}